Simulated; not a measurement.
{"formula": "Li6O(AsO4)Br", "space_group": "F-43m", "property": "orbital make-up of the electronic states", "method": {"name": "r²SCAN, with Löwdin's projections of the states", "program": "our DFT code", "known_error": "In our tests on 61 crystals, our DFT code and VASP agreed within 0.05 eV on a centre and 1 point on a share nine times in ten, but another choice of orbitals often changes a share by 10 to 60% of itself, and typically moves a centre by 0.1 eV, or by 0.3 for an early metal's d and 0.7 for a metal's p."}, "notes": ["Our DFT code projects the states on free atoms' orbitals, made orthogonal by Löwdin's method, and our own script averages over energy, so counts and shares are approximate.", "A shell's centre is the mean energy of the middle 80% of its filled states, over all its element's atoms, and its marks are the means around their 10% and 90% points. Its count includes its share of the bonds, so a formally empty shell has one too.", "What a shell has below the lowest energy that is counted, as in the 2s bands of N, O and F, is left out, so its count can be short.", "Energies are from the valence-band top, and states are counted down to −12 eV, or −17 for As 4s. A shell may have gaps between its marks, so its centre is a mean and needn't be a level. Weight in a distant band can pull a mark far out, and the centre too.", "The shares of the highest filled and the lowest empty state are means over any states that are degenerate with them. Those within 0.3 eV can differ, since a flatter band nearby can outweigh that state.", "These states are calculated without spin–orbit coupling, which would split Br 4p.", "The remaining notes are on the crystal's structure and ground state.", "The gap in r²SCAN is typically 20 to 30% too narrow, by our tests."], "caution": "Some of these results are doubtful; see the notes after them.", "values": {"filled_shells": {"As 4s": {"electrons_per_atom": 0.5, "centre_eV": -8.35, "lower_mark_eV": -8.5, "upper_mark_eV": -8.2}, "As 4p": {"electrons_per_atom": 1.2, "centre_eV": -4.93, "lower_mark_eV": -5.2, "upper_mark_eV": -4.6}, "O 2p": {"electrons_per_atom": 5.2, "centre_eV": -2.19, "lower_mark_eV": -5.2, "upper_mark_eV": -0.1}, "Br 4p": {"electrons_per_atom": 5.7, "centre_eV": -1.14, "lower_mark_eV": -2.7, "upper_mark_eV": -0.1}}, "shares_within_0.3_eV_of_the_valence_band_top_percent": {"O 2p": 77, "Br 4p": 18, "the rest": 4}, "shares_within_0.3_eV_of_the_conduction_band_bottom_percent": {"O 2p": 23, "As 4s": 19, "Br 4p": 1, "the rest": 58}, "shares_of_the_highest_filled_state_percent": {"O 2p": 76, "Br 4p": 21, "the rest": 3}, "shares_of_the_lowest_empty_state_percent": {"O 2p": 21, "As 4s": 18, "the rest": 62}}, "structure": {"cell": {"a": 8.43}, "sites": [["Li", "24f", 0.2334, 0, 0], ["As", "4c", 0.25, 0.25, 0.25], ["O", "4a", 0, 0, 0], ["O", "16e", 0.3657, 0.3657, 0.3657], ["Br", "4d", 0.75, 0.75, 0.75]], "relaxed_in": "r²SCAN", "starting_structure": "a calculated one, made by putting other elements into a structure from the Materials Project or the Crystallography Open Database and relaxing it with the learned potential PET-OMat"}, "ground_state": {"method": "r²SCAN", "program": "our DFT code", "energy_above_hull_meV_per_atom": 10, "magnetic_order": "none"}, "notes_on_the_results": {"notes": ["The rest of the states lies in shells that aren't named, such as most elements' outer s, or in no orbital, as between the atoms. At the conduction-band bottom it is so large that the named shells are a poor description. Most metals' empty p shells aren't projected on, so their neighbours' counts and shares take in part of that weight."]}, "run_times": {"this_property": ["Our DFT code, r²SCAN single point with density of states (13 atoms, 5×5×5 k-mesh, 12×12×12 k-mesh for the density of states): 12 s on 16 vCPUs (Intel Xeon)."]}}